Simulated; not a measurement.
{"formula": "LiBa4Ga5Se12", "space_group": "P-42_1c", "property": "relaxed structure and ground state", "method": {"name": "r²SCAN", "program": "VASP 6.6.1", "in_general": "The crystal is relaxed with density functional theory in VASP, a plane-wave PAW code, using r²SCAN, a meta-GGA functional, with spin. DFT starts from a learned potential's guess (PET-MAD or PET-OMat) where that lies near the starting structure, and from the starting structure too where the guess goes far. A few collinear magnetic orders are tried wherever a moment survives, and the relaxation keeps the starting symmetry unless such an order lowers it. All this is at 0 K, for perfectly ordered crystals, without zero-point energy, spin–orbit coupling, a Hubbard U or long-range dispersion forces. VASP gives the energies, forces and stresses, and our own optimiser moves the atoms and the cell, with the stress corrected for the finite cutoff."}, "values": {"volume_Å3_per_atom": 28.06, "density_g_per_cm3": 4.98, "formation_energy_eV_per_atom": -1.437, "cohesive_energy_eV_per_atom": 3.9, "band_gap_eV": 2.38, "least_direct_gap_eV": 2.38, "magnetic_order": "none"}, "structure": {"cell": {"a": 13.72, "c": 6.56}, "sites": [["Li", "2a", 0, 0, 0], ["Ba", "8e", 0.0207, 0.3065, 0.0518], ["Ga", "2b", 0, 0, 0.5], ["Ga", "8e", 0.1428, 0.7558, 0.5533], ["Se", "8e", 0.0143, 0.6423, 0.551], ["Se", "8e", 0.0952, 0.9036, 0.7336], ["Se", "8e", 0.1974, 0.7924, 0.211]], "relaxed_in": "r²SCAN", "starting_structure": "a measured one from the Crystallography Open Database", "before_relaxation": {"space_group": "P-42_1c", "cell": {"a": 13.591, "c": 6.515}, "sites": [["Li", "2a", 0, 0, 0], ["Ba", "8e", 0.0224, 0.2997, 0.0478], ["Ga", "2b", 0, 0, 0.5], ["Ga", "8e", 0.1416, 0.7566, 0.553], ["Se", "8e", 0.0123, 0.6405, 0.5455], ["Se", "8e", 0.0896, 0.9, 0.7392], ["Se", "8e", 0.196, 0.7919, 0.2097]]}}, "measured": ["Measured at 93 K: a = 13.591 Å and c = 6.515 Å (Yin et al., Dalton Transactions, 2012; COD 7018053). The relaxed volume is 2.6% larger. In the measured cell, the relaxed fractional coordinates put every atom within 0.10 Å of its measured place."], "notes_on_the_results": {"notes": ["Relaxed LiBa₄Ga₅Se₁₂: space group P-42_1c, 44 atoms in the primitive cell, 28.06 Å³ per atom, 4.98 g/cm³", "Neighbours: Li has 4 Se at 2.55 Å [LiSe₄ tetrahedron, angles 94 to 118°]. Ba has 9 Se (7 at 3.30 to 3.45 and 2 at 3.90 to 4.17 Å) and 3 Ga (1 at 3.86, 1 at 4.06 and 1 at 4.07 Å) [1 more Se at 4.84 Å]. Ga1 and Ga2 have 4 Se at 2.35 to 2.44 Å [GaSe₄ tetrahedron, angles 101 to 115°]. Se1 has 1 Ga at 2.35 Å and 4 Ba at 3.30 to 3.39 Å. Se2 has 2 Ga at 2.41 and 2.44 Å, 1 Li at 2.55 Å and 2 Ba at 3.39 and 3.90 Å. Se3 has 2 Ga at 2.42 and 2.43 Å (109° apart) and 3 Ba (1 at 3.43, 1 at 3.45 and 1 at 4.17 Å). The shortest Li–Ga distance is 3.28 Å and Ga–Ga 3.90 Å.", "Formation energy: −1.437 eV per atom, from bcc Li (space group Im-3m), bcc Ba (space group Im-3m), α-Ga (space group Cmce) and trigonal Se (space group P3_121).", "Magnetism: no moments survive from a start with parallel spins.", "Band gap (r²SCAN): 2.38 eV, direct, at Γ."]}, "run_times": {"this_calculation": ["The learned potential PET-MAD, first guess at the structure, which DFT may not use (44 atoms): 14 s on 4 vCPUs (Intel Xeon).", "VASP, r²SCAN single point, 2 runs (44 atoms): 21 min (4 k-points, spin-polarised, light settings) and 38 min (24 k-points) on 16 vCPUs (AMD EPYC).", "The learned potential PET-OMat, finite-difference Hessian to precondition DFT's relaxation (44 atoms): 13 s on 4 vCPUs (AMD EPYC).", "VASP, r²SCAN relaxation (44 atoms, 4 k-points, 3 steps): 22 min on 16 vCPUs (Intel Xeon).", "VASP, r²SCAN single point with band energies (44 atoms, 8 k-points, bands at 51 k-points): 60 min on 16 vCPUs (Intel Xeon).", "Together these used 38 vCPU-hours."]}}